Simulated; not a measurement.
{"series": "WSSe (S–W–Se from the bottom) on WSSe (Se–W–S from the bottom), parallel", "what_changes": "the vertical pressure", "about": "These values are gathered from the members' own records, and the series may have further members that aren't given here. A pair of members is compared in the methods that have both. The methods disagree on it if two put it in opposite orders, each by more than any stated margin, and it's otherwise too close to tell if one is within that margin. Signs are counted likewise. A percentage is null where the mean size is within the margin. Agreement between methods doesn't show that they're right.", "quantities": [{"quantity": "the size of the change in the potential's step between the two hollow stackings, in mV", "methods_and_checks": ["Plane-wave PAW DFT in VASP, for free-standing layers with static nuclei, each in its method's own structure. Any values in HSE06 or the RPA are instead single points on the r²SCAN+rVV10 structures. Each layer's type of structure is assumed, and it may never have been made in that form. r²SCAN+rVV10's steps are 10% off measured ones in bilayers and 20% in thicker stacks, for BN and dichalcogenides. It puts MoS₂'s above those of WS₂, MoSe₂ and WSe₂, where the one study of all four puts it lowest. Barriers, binding energies and gaps weren't checked against measurements, and the one wall's width that was is 51% too large. "], "members": [{"member": "0 GPa", "r²SCAN+rVV10": 126.5, "LDA": 191.3, "HSE06-D3(BJ)": 113.9}, {"member": "1 GPa", "r²SCAN+rVV10": 161.1, "LDA": 229.7, "HSE06-D3(BJ)": 147.4}, {"member": "2 GPa", "r²SCAN+rVV10": 190.1, "LDA": 260.1, "HSE06-D3(BJ)": 176.0}, {"member": "4 GPa", "r²SCAN+rVV10": 238.6, "LDA": 307.5, "HSE06-D3(BJ)": 224.2}, {"member": "8 GPa", "r²SCAN+rVV10": 313.8, "LDA": 376.2, "HSE06-D3(BJ)": 301.6}], "agreement": {"all methods": {"on_each_member's_sign": {"agree": 5, "disagree": 0}, "on_each_pair's_order": {"agree": 10, "disagree": 0}}, "LDA against r²SCAN+rVV10": {"on_each_member's_sign": {"agree": 5, "disagree": 0}, "on_each_pair's_order": {"agree": 10, "disagree": 0}, "mean_difference": 66.9, "mean_absolute_difference_as_percent_of_the_mean_size": 32.5, "mean_absolute_difference_in_changes_between_members_as_percent_of_their_mean_size": 4.3}, "HSE06-D3(BJ) against r²SCAN+rVV10": {"on_each_member's_sign": {"agree": 5, "disagree": 0}, "on_each_pair's_order": {"agree": 10, "disagree": 0}, "mean_difference": -13.4, "mean_absolute_difference_as_percent_of_the_mean_size": 6.5, "mean_absolute_difference_in_changes_between_members_as_percent_of_their_mean_size": 1.3}}}, {"quantity": "the barrier to sliding out of the lower hollow, in meV per cell"}, {"quantity": "the spacing in the lower hollow, in Å", "methods_and_checks": ["Plane-wave PAW DFT in VASP, for free-standing layers with static nuclei, each in its method's own structure. Any values in HSE06 or the RPA are instead single points on the r²SCAN+rVV10 structures. Each layer's type of structure is assumed, and it may never have been made in that form. r²SCAN+rVV10's steps are 10% off measured ones in bilayers and 20% in thicker stacks, for BN and dichalcogenides. It puts MoS₂'s above those of WS₂, MoSe₂ and WSe₂, where the one study of all four puts it lowest. Barriers, binding energies and gaps weren't checked against measurements, and the one wall's width that was is 51% too large. "], "members": [{"member": "0 GPa", "r²SCAN+rVV10": 3.098, "LDA": 2.89}, {"member": "1 GPa", "r²SCAN+rVV10": 2.978, "LDA": 2.785}, {"member": "2 GPa", "r²SCAN+rVV10": 2.89, "LDA": 2.709}, {"member": "4 GPa", "r²SCAN+rVV10": 2.762, "LDA": 2.598}, {"member": "8 GPa", "r²SCAN+rVV10": 2.591, "LDA": 2.449}], "agreement": {"margin": 0.005, "all methods": {"on_each_member's_sign": {"agree": 5, "disagree": 0}, "on_each_pair's_order": {"agree": 10, "disagree": 0}}, "LDA against r²SCAN+rVV10": {"on_each_member's_sign": {"agree": 5, "disagree": 0}, "on_each_pair's_order": {"agree": 10, "disagree": 0}, "mean_difference": -0.178, "mean_absolute_difference_as_percent_of_the_mean_size": 6.2, "mean_absolute_difference_in_changes_between_members_as_percent_of_their_mean_size": 13.1}}}, {"quantity": "the gap in the hollow that is lower in r²SCAN+rVV10, in eV", "methods_and_checks": ["Plane-wave PAW DFT in VASP, for free-standing layers with static nuclei, each in its method's own structure. Any values in HSE06 or the RPA are instead single points on the r²SCAN+rVV10 structures. Each layer's type of structure is assumed, and it may never have been made in that form. r²SCAN+rVV10's steps are 10% off measured ones in bilayers and 20% in thicker stacks, for BN and dichalcogenides. It puts MoS₂'s above those of WS₂, MoSe₂ and WSe₂, where the one study of all four puts it lowest. Barriers, binding energies and gaps weren't checked against measurements, and the one wall's width that was is 51% too large. "], "members": [{"member": "0 GPa", "r²SCAN+rVV10": 1.255, "LDA": 0.979, "HSE06": 1.651}, {"member": "1 GPa", "r²SCAN+rVV10": 1.145, "LDA": 0.878, "HSE06": 1.536}, {"member": "2 GPa", "r²SCAN+rVV10": 1.053, "LDA": 0.799, "HSE06": 1.439}, {"member": "4 GPa", "r²SCAN+rVV10": 0.9, "LDA": 0.677, "HSE06": 1.277}, {"member": "8 GPa", "r²SCAN+rVV10": 0.655, "LDA": 0.505, "HSE06": 1.014}], "agreement": {"margin": 0.02, "all methods": {"on_each_member's_sign": {"agree": 5, "disagree": 0}, "on_each_pair's_order": {"agree": 10, "disagree": 0}}, "LDA against r²SCAN+rVV10": {"on_each_member's_sign": {"agree": 5, "disagree": 0}, "on_each_pair's_order": {"agree": 10, "disagree": 0}, "mean_difference": -0.234, "mean_absolute_difference_as_percent_of_the_mean_size": 23.4, "mean_absolute_difference_in_changes_between_members_as_percent_of_their_mean_size": 20.5}, "HSE06 against r²SCAN+rVV10": {"on_each_member's_sign": {"agree": 5, "disagree": 0}, "on_each_pair's_order": {"agree": 10, "disagree": 0}, "mean_difference": 0.382, "mean_absolute_difference_as_percent_of_the_mean_size": 38.1, "mean_absolute_difference_in_changes_between_members_as_percent_of_their_mean_size": 6.1}}}, {"quantity": "a lone shear wall's width in the continuum model, in nm", "methods_and_checks": ["Plane-wave PAW DFT in VASP, for free-standing layers with static nuclei, each in its method's own structure. Any values in HSE06 or the RPA are instead single points on the r²SCAN+rVV10 structures. Each layer's type of structure is assumed, and it may never have been made in that form. r²SCAN+rVV10's steps are 10% off measured ones in bilayers and 20% in thicker stacks, for BN and dichalcogenides. It puts MoS₂'s above those of WS₂, MoSe₂ and WSe₂, where the one study of all four puts it lowest. Barriers, binding energies and gaps weren't checked against measurements, and the one wall's width that was is 51% too large. "], "members": [{"member": "0 GPa", "r²SCAN+rVV10": 4.32, "LDA": 3.79}, {"member": "1 GPa", "r²SCAN+rVV10": 3.68, "LDA": 3.23}, {"member": "2 GPa", "r²SCAN+rVV10": 3.28, "LDA": 2.88}, {"member": "4 GPa", "r²SCAN+rVV10": 2.77, "LDA": 2.46}, {"member": "8 GPa", "r²SCAN+rVV10": 2.23, "LDA": 2.02}], "agreement": {"margin": 0.05, "all methods": {"on_each_member's_sign": {"agree": 5, "disagree": 0}, "on_each_pair's_order": {"agree": 10, "disagree": 0}}, "LDA against r²SCAN+rVV10": {"on_each_member's_sign": {"agree": 5, "disagree": 0}, "on_each_pair's_order": {"agree": 10, "disagree": 0}, "mean_difference": -0.38, "mean_absolute_difference_as_percent_of_the_mean_size": 11.7, "mean_absolute_difference_in_changes_between_members_as_percent_of_their_mean_size": 15.3}}}]}